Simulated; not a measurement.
{"formula": "Ba2MgTe3O12", "space_group": "R-3m", "property": "spin–orbit splittings at the band edges", "method": {"name": "r²SCAN with spin–orbit coupling", "program": "dft", "known_error": "In our tests on 11 semiconductors with no atom heavier than tellurium, r²SCAN's split-off energies were typically 5% under the measured ones (in Carrier and Wei, arXiv:cond-mat/0403409), while its gaps are usually too narrow, and its spin splittings have had only one test against measurement (Sakano et al., arXiv:1205.3005)."}, "notes": ["The bands, and so the gap, were made self-consistent with spin–orbit coupling, with no atom moved.", "The crystal has an inversion, which with time reversal keeps every level twofold, so no band's spins are split.", "Coordinates of k are in the reciprocal axes of the conventional cell.", "The remaining notes are on the crystal's structure and ground state.", "The gap in r²SCAN is typically 20 to 30% too narrow, by our tests."], "values": {"r²SCAN_gap_without_the_coupling_eV": 2.48, "r²SCAN_gap_with_the_coupling_eV": 2.49, "valence_top_at": "near k = (0.21, 0, 1.33)", "conduction_bottom_at": "Γ", "valence_spin_splitting_meV": 0, "valence_spin_splitting_coefficient_α_eV_Å": 0, "conduction_spin_splitting_meV": 0, "conduction_spin_splitting_coefficient_α_eV_Å": 0}, "structure": {"cell": {"a": 7.28, "c": 17.138}, "sites": [["Ba", "6c", 0, 0, 0.3505], ["Mg", "3a", 0, 0, 0], ["Te", "9d", 0.5, 0, 0.5], ["O", "18h", 0.1307, 0.8693, 0.1916], ["O", "18h", 0.1389, 0.8611, 0.9392]], "relaxed_in": "r²SCAN", "starting_structure": "a calculated one from the Alexandria database"}, "ground_state": {"method": "r²SCAN", "program": "dft", "energy_above_hull_meV_per_atom": 55, "magnetic_order": "none"}, "notes_on_the_results": {"notes": ["Without the coupling, neither edge is a threefold level that lies clear of the other bands, so no split-off energy is given."]}, "run_times": {"this_property": ["r²SCAN+SOC single point with band energies (18 atoms, 50 k-points, with a search for the band edges over many further k-points): 18 s on 16 vCPUs (AMD EPYC)."]}}